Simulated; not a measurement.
{"formula": "Pb3ZrTi2O9", "space_group": "Pmm2", "property": "point defect", "of": {"defect": "Al on Zr's site"}, "method": {"name": "HSE06 supercell at one k-point, with the atoms held where r²SCAN left them after a search in PBEsol, and corrected for its size", "program": "VASP 6.6.1, with our DFT code for the band gap and the permittivities, and pydefect 0.10.1 for the correction", "known_error": "Only two deep acceptors' levels were checked, which were 0.06 and 0.13 eV deeper than measured; it binds localised holes less deeply than our study in r²SCAN, by up to 2 eV in the widest gaps."}, "notes": ["Charges from +1 to −1 were calculated, in a supercell of 90 atoms whose images lie 9.6 Å apart. There, at one mean-value k-point, away from Γ, VASP relaxed ten defect structures with PBEsol, and then, with r²SCAN, the best at each charge that the defect held. A relaxation stops, often at its first step in the second functional, once it is predicted to gain under 4 meV more in the first or 8 meV in the second, and that gain is counted. One that runs out of steps may have up to 50 meV left. The size correction (after Kumagai and Oba) uses a static permittivity of 18 to 131 by axis.", "Only the nearest neighbours are listed, so longer bonds may be left out.", "In such a compound of Pb and Ti, HSE06's gap may be too wide as well as too narrow, and the levels' depths err with it.", "The remaining notes are on the crystal's structure and ground state.", "The gap in r²SCAN is typically 20 to 30% too narrow, by our tests."], "caution": "Some of these results are doubtful; see the notes after them.", "structure": {"cell": {"a": 3.965, "b": 11.792, "c": 4.367}, "sites": [["Pb", "1a", 0, 0, 0], ["Pb", "2g", 0, 0.3251, 0.0011], ["Zr", "1d", 0.5, 0.5, 0.5586], ["Ti", "2h", 0.5, 0.1622, 0.5511], ["O", "1b", 0, 0.5, 0.6613], ["O", "1c", 0.5, 0, 0.6529], ["O", "1d", 0.5, 0.5, 0.1114], ["O", "2g", 0, 0.1625, 0.6438], ["O", "2h", 0.5, 0.163, 0.1517], ["O", "2h", 0.5, 0.3231, 0.6486]], "relaxed_in": "r²SCAN", "starting_structure": "a calculated one from the Materials Project"}, "values": {"host_band_gap_eV": 3.39, "stable_charges": [0, -1], "further_charges_may_be_stable": true, "transition_levels": [{"charges": "0/-1", "above_valence_band_eV": null, "below_conduction_band_eV": null}]}, "ground_state": {"method": "r²SCAN", "program": "our DFT code", "energy_above_hull_meV_per_atom": 23, "magnetic_order": "none"}, "notes_on_the_results": {"notes": ["VASP then ran HSE06 on two of the defect's structures and on the perfect cell, with the atoms held. Those are the states that were stable in r²SCAN or might become so, and the hybrid hasn't tested any other charge. The valence-band top is the perfect cell's highest level, moved by r²SCAN's step from its k-point to the true top, and the gap of 3.4 eV is HSE06's by our DFT code. These values leave out spin–orbit coupling, which narrows the ground state's gap by 0.02 eV.", "As the Fermi level rises through the gap, the defect's charge goes from 0 to −1. (0/−1) isn't settled: at a charge of 0, the study in r²SCAN, with self-interaction taken out, traps its hole, and the hybrid binds it less than that study does, and by under 0.6 eV if at all, on a structure from that study. It isn't known whether the defect can turn positive.", "Counting from the valence-band top, the study from r²SCAN's energies, in the same gap, has (0/−1) at 0.45 eV. That study's energy at a charge of 0 isn't plain r²SCAN's, whose self-interaction tends to spread a carrier. The trapped hole's energy is taken from its orbital, as calculated in the same structure without that carrier.", "At a charge of −1, it has 5 O at 1.80 to 2.02 Å, where Zr had 5 O at 1.95 to 2.12 Å.", "With self-interaction taken out, the study in r²SCAN traps a hole 0.45 eV from the valence-band top, at a charge of 0. Methods can differ by half an eV or more on such a carrier, even on one structure.", "These further numbers aren't settled. A state at a charge of 0 isn't counted, since a carrier is bound less than in r²SCAN with its self-interaction taken out. If it is counted, then by HSE06's own states, at 0 and −1, (0/−1) lies 0.26 eV above the valence-band top.", "No starting structure put a second hole into the first one's distortion, so a state with two may lie lower than any here, which would deepen its level or add one.", "Another form of this crystal is 2 meV per atom lower, so this one may be unstable to a distortion that this supercell can't hold."]}, "run_times": {"this_property": ["Our DFT code, r²SCAN single point (15 atoms, 50 k-points): 11 s on 4 vCPUs (AMD EPYC).", "Our DFT code, HSE06 single point with band energies (15 atoms, 50 k-points, bands at 5 k-points): 1.9 min on 16 vCPUs (AMD EPYC).", "Our DFT code, r²SCAN single point with band energies (15 atoms, 96 k-points, bands at 4 k-points): 15 s on 4 vCPUs (AMD EPYC).", "Our DFT code, r²SCAN DFPT Γ-point phonons, permittivity and Born charges with their ground state (15 atoms, 72 k-points, further k-points of its own for the field's response): 53 s on 16 vCPUs (AMD EPYC).", "Our DFT code, r²SCAN DFPT Γ-point phonons with their ground state (15 atoms, 288 k-points): 2.2 min on 16 vCPUs (AMD EPYC).", "pydefect, finite-size charge corrections, 16 runs: 2 to 5 s each on 4 vCPUs (AMD EPYC), summing to 55 s.", "Its runs, timed or not, include those on the perfect crystal, and the semilocal search for the defect's structures."]}}